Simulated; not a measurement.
{"formula": "Ba2P7Br", "space_group": "P2_1/m", "property": "Bader charges", "method": {"name": "r²SCAN+rVV10, with Bader's analysis of the density", "program": "our DFT code", "known_error": "In our tests on over 100 crystals, our DFT code's and VASP's mean charges of an element differed by 0.01 e in the median, and by about 0.3 e at most, in perchlorates, where our DFT code's match a calculation with all the electrons."}, "notes": ["Sites are numbered by element in the order of the structure's list, and are given only where an element's atoms differ by 0.05 e or more.", "A Bader charge is not an oxidation state: in a salt it's usually smaller, and in an alloy it also counts how the atoms share the space.", "Our own script averages the atoms' charges, and gives any maximum of the density on a bond between two like atoms of a non-metal or metalloid to those atoms.", "The remaining notes are on the crystal's structure and ground state.", "The gap in r²SCAN+rVV10 is typically 20 to 30% too narrow, by our tests."], "structure": {"cell": {"a": 6.323, "b": 6.851, "c": 11.892, "beta": 95.88}, "sites": [["Ba", "2e", 0.0666, 0.25, 0.352], ["Ba", "2e", 0.2869, 0.25, 0.9543], ["P", "2e", 0.4921, 0.25, 0.551], ["P", "2e", 0.8313, 0.25, 0.5929], ["P", "2e", 0.8328, 0.25, 0.7767], ["P", "4f", 0.3588, 0.079, 0.687], ["P", "4f", 0.3735, 0.5045, 0.1961], ["Br", "2e", 0.8459, 0.25, 0.0853]], "relaxed_in": "r²SCAN+rVV10", "starting_structure": "a calculated one from the Materials Project"}, "values": {"mean_charges_e": {"Ba": 1.48, "P": -0.31, "Br": -0.78}, "charges_of_unlike_sites_e": {"P1": -0.16, "P2": -0.46, "P3": -0.18, "P4": -0.24, "P5": -0.45}, "mean_basin_volumes_Å3": {"Ba": 27.2, "P": 23.7, "Br": 36.0}}, "ground_state": {"method": "r²SCAN+rVV10", "program": "our DFT code", "energy_above_hull_meV_per_atom": 0, "magnetic_order": "none"}, "run_times": {"this_property": ["Our DFT code, r²SCAN+rVV10 single point with Bader charges (20 atoms, 80 k-points): 18 s on 16 vCPUs (AMD EPYC)."]}}